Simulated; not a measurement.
{"formula": "Mn3Rh", "space_group": "Pm-3m", "property": "surface energy and work function", "of": {"face": "(1 1 1)", "termination": "Mn3Rh, with Mn3Rh at 2.21 Å beneath it as cut"}, "method": {"name": "r²SCAN on a slab", "program": "dft", "known_error": "In our r²SCAN tests on four faces of Fe and Ni, work functions were 0.25 to 1.0 eV too low, and Fe's mean surface energy matched measurement; other magnets' are untested."}, "notes": ["The slab was started in the crystal's magnetic order, and no other was tried at the face.", "The surface stress is rough: in our test on one face of a metal, it went from 0.8 to 1.9 N/m with the mesh and the thickness.", "The moments are sizes, for each element's outermost atoms, however deep those lie. Each is within a sphere whose radius is about 0.4 of its atom's shortest bond, so a change in that bond at the face changes the value by that alone.", "The cut breaks 23.6 Mn–Mn (2.69 to 2.74 Å) and 23.6 Mn–Rh (2.69 to 2.74 Å) bonds per nm², for the two new faces together.", "The slab is bare and stoichiometric. A learned potential (PET-OMat) chose its cut and starting positions, from which r²SCAN relaxed it. A reconstruction may have been missed, and no other thickness was tried.", "The remaining notes are on the crystal's structure and ground state.", "r²SCAN can give a metal moments that are too large, or that the real one lacks, and can choose the wrong order.", "r²SCAN's large moments on Mn made several metals' volumes over 5% too large in our tests."], "caution": "The crystal's structure or ground state is in some doubt; see the notes after the results.", "values": {"surface_energy_J_per_m2": 1.79, "work_function_eV": 4.58, "tensile_surface_stress_averaged_over_directions_N_per_m": 0.8, "outer_atoms_move_out_from_slab_middle_A": {"Mn": {"least": -0.05, "greatest": 0.09}, "Rh": -0.12}, "moment_within_spheres_of_topmost_atoms_μB": {"Mn": 4.02}, "their_moment_within_spheres_in_the_crystal_μB": {"Mn": 3.79}}, "structure": {"cell": {"a": 3.83}, "sites": [["Mn", "3c", 0, 0.5, 0.5], ["Rh", "1a", 0, 0, 0]], "relaxed_in": "r²SCAN", "starting_structure": "a measured one from the Crystallography Open Database", "slab": {"atoms": 20, "thickness_A": 11.1, "surface_cell": {"a": 5.39, "b": 5.39, "gamma": 61.2}}}, "ground_state": {"method": "r²SCAN", "program": "dft", "energy_above_hull_meV_per_atom": 0, "magnetic_order": "ferrimagnetic"}, "notes_on_the_results": {"notes": ["The remaining notes are on the crystal's structure and ground state.", "A non-collinear magnetic order, of which none was calculated, is likely to be lower.", "In its magnetic order, a distortion strains the crystal by up to 2.4%, which is averaged out in the structure that is given."]}, "run_times": {"this_property": ["The learned potential PET-OMat, first guess at the structure, which DFT may not use (4 atoms): 11 s on 4 vCPUs (AMD EPYC).", "The learned potential PET-OMat, screening and relaxations of candidate slabs, 3 runs (at most 96 atoms): from 27 s (1 face) to 92 s (8 faces) on 16 vCPUs, summing to 2.6 min.", "r²SCAN relaxation in a fixed cell, 4 runs (spin-polarised, cell with vacuum, 5 steps): from 30 s (12 atoms, 100 k-points) to 61 s (32 atoms, 35 k-points) on 16 vCPUs (AMD EPYC), summing to 2.8 min.", "r²SCAN single point, 5 runs (spin-polarised): from 30 s (12 atoms, 210 k-points, cell with vacuum) to 87 s (32 atoms, 80 k-points, cell with vacuum) on 16 vCPUs (AMD EPYC), summing to 4.0 min.", "r²SCAN single point, 3 runs (4 atoms, spin-polarised): from 41 s (3,570 k-points) to 61 s (3,600 k-points) on 4 vCPUs (AMD EPYC), summing to 2.6 min.", "Together these used 2.7 vCPU-hours.", "These runs were for 4 cuts of its faces together."]}}